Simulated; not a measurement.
{"material": "amorphous Hf₈₄Mg₁₆ oxide", "nominal_atomic_percent": {"Hf": 29.58, "Mg": 5.63, "O": 64.79}, "how_its_cells_were_made": "The learned potential PET-MAD-S 1.6 cooled 6 melts of about 100 atoms (starting temperature 4300 to 4500 K) at 94 to 290 K/ps, with its pressure corrected to DFT's, to 45% of their starting temperature, and then to 300 K in a few ps. VASP, in r²SCAN+rVV10 without spin, then relaxed each glass's atoms and volume at 0 K. Springs kept the hot anions from pairing. So fast a quench leaves more disorder than a real glass has, and the composition may really crystallise or unmix.", "cell": "Number 4 of 6. One cell's values scatter about the glass's.", "atoms_in_the_cell": {"Hf": 30, "Mg": 6, "O": 66}, "structure": {"method": "A learned potential's quench, last relaxed in r²SCAN+rVV10 by our DFT code.", "cubic_cell_side_angstrom": 10.638, "positions_angstrom": {"Hf": [[1.11, 5.8, 5.57], [3.75, 3.11, 1.32], [1.86, 9.35, 7.76], [2.74, 0.53, 3.37], [4.6, 9.95, 6.02], [9.32, 9.22, 7.87], [5.81, 6.27, 1.0], [9.05, 0.92, 2.07], [4.97, 4.95, 4.24], [7.99, 1.56, 8.92], [2.21, 3.31, 9.13], [1.27, 3.39, 3.36], [4.37, 0.77, 8.97], [0.36, 6.44, 8.7], [5.82, 1.98, 3.92], [3.37, 8.6, 0.19], [8.63, 3.82, 3.81], [10.01, 4.06, 0.24], [7.65, 10.45, 5.21], [5.5, 3.88, 8.69], [10.62, 9.11, 4.63], [3.15, 2.59, 6.0], [10.52, 1.6, 6.53], [5.75, 10.27, 1.68], [3.31, 7.63, 3.41], [4.09, 6.33, 6.87], [1.28, 0.57, 10.5], [7.47, 7.11, 5.77], [9.31, 6.43, 2.49], [7.61, 6.33, 8.95]], "Mg": [[8.93, 4.08, 7.27], [6.39, 9.17, 8.93], [0.77, 9.03, 1.82], [8.27, 8.64, 0.3], [7.07, 3.35, 0.95], [2.07, 5.95, 0.69]], "O": [[6.32, 8.96, 5.54], [3.85, 4.1, 10.12], [7.52, 8.08, 7.71], [7.69, 10.23, 1.31], [3.99, 2.6, 8.01], [2.16, 7.61, 1.79], [10.63, 5.84, 1.07], [5.64, 6.47, 5.49], [8.55, 4.51, 1.79], [6.65, 4.89, 10.25], [4.87, 6.41, 2.86], [1.63, 1.7, 4.69], [10.4, 10.54, 0.97], [9.66, 2.41, 8.15], [9.25, 5.05, 9.34], [3.56, 9.37, 4.31], [1.87, 4.03, 5.21], [7.53, 2.23, 2.69], [4.05, 6.71, 0.18], [1.22, 4.92, 9.78], [7.65, 7.11, 1.63], [1.53, 2.53, 7.36], [5.45, 5.88, 8.25], [3.24, 6.17, 4.86], [8.91, 8.69, 5.69], [0.34, 8.01, 7.32], [5.07, 9.93, 10.34], [3.99, 3.2, 3.85], [2.12, 1.97, 2.11], [4.16, 1.06, 4.94], [1.12, 10.11, 3.4], [9.22, 0.14, 3.95], [6.59, 7.65, 10.15], [2.21, 5.88, 7.41], [5.45, 4.16, 1.81], [7.83, 5.68, 7.06], [9.37, 7.64, 9.42], [3.04, 1.77, 10.31], [8.61, 2.32, 0.11], [9.91, 8.28, 2.81], [10.42, 5.42, 6.98], [0.34, 10.36, 8.83], [0.69, 2.52, 10.31], [5.68, 10.52, 7.73], [1.26, 7.59, 4.59], [1.78, 7.78, 9.58], [10.15, 2.65, 2.61], [8.12, 10.14, 9.33], [4.4, 4.27, 6.27], [6.65, 1.43, 5.61], [9.48, 2.95, 5.45], [2.39, 4.46, 1.98], [8.74, 0.39, 6.97], [3.13, 0.33, 7.14], [4.63, 8.69, 1.95], [5.94, 1.99, 9.84], [10.59, 5.02, 3.8], [4.66, 1.28, 2.12], [6.65, 3.86, 4.39], [2.8, 10.07, 9.41], [2.4, 10.13, 1.23], [3.65, 8.37, 7.02], [8.29, 5.96, 4.25], [6.36, 10.61, 3.57], [7.18, 3.18, 7.93], [0.58, 10.28, 6.24]]}}, "density": {"method": "The volume that VASP's r²SCAN+rVV10 gave after the learned potential's quench.", "known_error": "It was 4% from the measured density (root mean square) in 45 oxide glasses and dense films.", "g_per_cm3": 9.04}, "thermal_conductivity": {"method": "Calculated by the harmonic theory of Allen and Feldman, in r²SCAN+rVV10 without spin, by our plane-wave PAW DFT code. That relaxed the cell's atoms again at its volume, to 0.003 eV/Å, and found its force constants by perturbation theory, at 500 eV and Γ. They were interpolated to 4×4×4 wavevectors, with the long-ranged forces of the Born charges. A mode's diffusivity sums its couplings to the others by the heat flux, and we gave that sum's delta function a Gaussian's standard deviation of 1.1 meV, which is four spacings of the lower half of the modes. The modes have Bose–Einstein statistics, and the structure is frozen at every temperature. Anharmonicity, the long free paths of sound waves, any electrons' heat and a film's interfaces are left out.", "known_error": "It usually reads low, and it failed its check on films. For about 55 bulk oxide glasses at room temperature, it gave a median 0.8 of the measured value, and 0.65 to 1.1 for eight in ten. About a quarter of those were measured as diffusivities, which we multiplied by our own heat capacities. For 19 oxide and nitride films the median was 0.8 too, but that range was 0.5 to 1.6, and it predicted the changes between one laboratory's films no better than assuming none. In–Zn and In–Ga–Zn oxides read 0.45 to 0.75, and no oxide of Hf or Zr could be checked. Other temperatures are nearly unchecked, and the cold values can be much lower still, as Si₃N₄'s was at 100 K.", "at_300_k_w_per_m_k": 0.867, "along_x_y_and_z_at_300_k_w_per_m_k": [0.891, 0.879, 0.83], "by_temperature_w_per_m_k": {"100 K": 0.409, "150 K": 0.575, "200 K": 0.704, "250 K": 0.799, "300 K": 0.867, "400 K": 0.952, "500 K": 0.999, "600 K": 1.03}}, "dielectric_response": {"method": "Perturbation theory in r²SCAN+rVV10 by our DFT code, on a shifted 2×2×2 mesh, with the ions' part from the harmonic modes at Γ. One soft mode can dominate that part in a cell.", "known_error": "These weren't themselves checked against measurements. In 356 oxide cells both constants were a median 2% above those of a method in VASP, whose static constant erred by about 25% against measured oxides. That one was 1.6 to 1.8 times too high for five of nine films with much La or Zr, and only 0.4 to 0.6 of the four highest measured constants, those of Nb₂O₅, SrTa₂O₆, LaLuO₃ and a bismuth borate.", "electronic_dielectric_constant": 4.3, "static_dielectric_constant": 20.4, "mean_born_charges_e": {"Hf": 4.93, "Mg": 2.19, "O": -2.44}}, "notes_on_the_results": {"remarks": ["1 of the 6 melts showed Bragg peaks at first, and ended amorphous only when cooled again, faster."]}, "run_times": ["r²SCAN+rVV10 relaxation, perturbation theory with a field and Allen–Feldman sums in our DFT code (102 atoms): 865 s on 16 vCPUs (AMD EPYC)."]}